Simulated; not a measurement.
{"material": "amorphous Dy₀.₈Hf₀.₂O₁.₆ on monolayer WSe₂", "family": "amorphous insulators on monolayer channels", "design": {"channel": "WSe2", "host": "Dy", "guest": "Hf", "share": 0.2, "nitrogen": 0}, "what": "one periodic stack of amorphous Dy₀.₈Hf₀.₂O₁.₆ and monolayer WSe₂, with two interfaces", "formula": "Dy36Hf9W12H8O76Se24", "method": "A stack is periodic, with one perfect trigonal prismatic sheet of 12 formula units between the two faces of a film of the insulator. The film was melted and quenched alone by the learned potential PET-MAD, with every mass set to 25 u, and four hydrogens on each face, which extra anions balance (two H₂O in an oxide). Restraints kept it within 21 Å, the anions apart, and each hydrogen on an anion near its face. That potential, with D3's dispersion, laid the sheet on the film and set the stack's height. Then r²SCAN+rVV10 relaxed its atoms for up to about eight steps at Γ, and r²SCAN at one other k-point lined up the sheet and the film's middle by the potentials at their atoms. The insulator's edges are medians over 3 cells of the glass alone, which PET-MAD quenched and r²SCAN relaxed. They are from PBE0 with 1/ε∞ of exact exchange, in one snapshot of PET-MAD's zero-point and 300 K vibrations. The sheet is cut from the 2H crystal, as r²SCAN+rVV10 relaxes that. Its edges are the free sheet's in HSE06, each moved as spin–orbit coupling moves r²SCAN's. The code is our DFT code, but for the crystal, the spin–orbit shifts and the glass's ε∞, which are VASP's. VASP is version 6.6.1, in our patched build r9 for the channel, and its unpatched build for the permittivity. Stacks and cells of the glass are tested by their structures, with limits of our own, and those that fail are left out of the means. A stack fails if its film flew apart in the melt, if its film is polarised, if it holds a molecule of N₂, or if it partly crystallised. A cell of the glass fails for either of the last two reasons, and also counts as partly crystallised if neighbouring cations' bond-order vectors q₆ overlap by over 0.5 on average. One with a bond between two anions is also run in r²SCAN on 2×2×2 k-points, and fails unless it has a gap of at least 0.5 eV there. Any that fail several tests are counted under only one. The method's own check against measurements was made without these tests. A film counts as polarised if its ions' formal charges, such as −2 for O, add up to a dipole of over 15 e Å, or if its potential varies by over 1 eV with depth. That potential is r²SCAN's at the atoms, less the bulk glass's, averaged over each of six layers 3 Å deep, and without the part that the two surfaces share in the median of this design's films.", "check_against_measurements": {"summary": "This method failed its check, against 20 barriers for holes by photoemission on MoS₂ and WS₂ of one or more layers. A change of insulator was 1.31 eV off (root mean square), where 0.5 was allowed and predicting no change gives 1.28. The values were 1.0 eV off, and the worst, one each of TiO₂ and ZnO, 2.5 eV. Three changes of channel on silica were 0.95 eV off, against 0.57. Six conduction edges by internal photoemission were from 0.4 eV too low to 1.4 eV too high. These figures are from before hydrogen was tethered to the anions in the melt. The channel's gap, which the barrier for electrons subtracts, is unchecked, as are the density, the permittivity and the bonds.", "properties": {}}, "known_limit": "Where our DFT code holds a lanthanide's 4f shell in the core, it uses pslibrary's PAW files with an added f projector. That projector was set by agreement with VASP, so a repeat in VASP isn't wholly independent.", "caveats": ["A stack has a gap if r²SCAN gives it over 0.3 eV at its one k-point. The others are averaged in, and the mean is unsound if they are the majority.", "The learned potential treated Dy as Y. DFT has Dy with its 4f shell in the core, so the edges leave out any 4f levels.", "By our own rule, a cell is partly crystallised if its cations' strongest Bragg peak is over half a perfect crystal's. Glassy ones have 0.15 to 0.4 of it, and some lie between.", "The hybrid's gaps of these glasses can miss those of real films by about 2 eV either way. Silica's is 9.9 eV against a measured 8.9 (Afanas'ev and Stesmans, 2000).", "The quick quench leaves defects in some films, such as molecules of water, or silicon with under four anions."], "caution": "Some of these results are doubtful; see the notes after them.", "this_stack": {"electron_barrier_ev": 2.645, "hole_barrier_ev": 1.41, "r2scan_gap_at_one_k_point_ev": 2.238}, "mean_of_all_stacks": {"electron_barrier_ev": 2.931, "hole_barrier_ev": 1.126, "percent_with_a_gap": 100.0}, "stacks_in_the_mean": "11 of 16", "partly_crystallised": false, "strongest_bragg_peak_of_the_cations": 0.313, "closest_pair_across_without_hydrogen": {"atoms": "Se–O", "angstrom": 3.02}, "hydrogens_on_no_anion": 0, "oxygens_with_two_or_more_hydrogens": 0, "quench_ps": 14.1, "structure_from_learned_potential": {"lattice_angstrom": [[11.424, 0.0, 0.0], [-5.712, 9.894, 0.0], [0.0, 0.0, 25.694]], "sites_fractional": [["W", 0.1668, 0.664, 0.0736], ["Se", 0.8339, 0.3312, 0.0091], ["Se", 0.8334, 0.3306, 0.1383], ["W", 0.3326, 0.9965, 0.0735], ["Se", 0.9998, 0.6635, 0.0094], ["Se", 0.0003, 0.6653, 0.1383], ["W", 0.1661, 0.1641, 0.0738], ["Se", 0.8325, 0.8301, 0.0094], ["Se", 0.8323, 0.8302, 0.1387], ["W", 0.3333, 0.4972, 0.0734], ["Se", 0.0003, 0.1642, 0.0088], ["Se", 0.9992, 0.1636, 0.1387], ["W", 0.4979, 0.8282, 0.0725], ["Se", 0.1663, 0.4969, 0.0087], ["Se", 0.1673, 0.4977, 0.1381], ["W", 0.5006, 0.3317, 0.0739], ["Se", 0.1658, 0.997, 0.0091], ["Se", 0.1664, 0.9973, 0.1383], ["W", 0.6656, 0.6633, 0.0738], ["Se", 0.3334, 0.33, 0.009], ["Se", 0.3333, 0.3309, 0.1383], ["W", 0.8336, 0.9973, 0.0735], ["Se", 0.4996, 0.6623, 0.0082], ["Se", 0.499, 0.6637, 0.1381], ["W", 0.667, 0.1637, 0.0735], ["Se", 0.3319, 0.8303, 0.0083], ["Se", 0.3335, 0.8305, 0.138], ["W", 0.8332, 0.498, 0.0741], ["Se", 0.5006, 0.1645, 0.0096], ["Se", 0.4998, 0.1634, 0.1381], ["W", 0.9993, 0.8306, 0.0739], ["Se", 0.6669, 0.4972, 0.0091], ["Se", 0.6665, 0.498, 0.1389], ["W", 0.0005, 0.3305, 0.0737], ["Se", 0.667, 0.9974, 0.0085], ["Se", 0.6637, 0.9931, 0.1364], ["Dy", 0.6931, 0.235, 0.7893], ["O", 0.9066, 0.1619, 0.3102], ["Dy", 0.9212, 0.71, 0.5584], ["Dy", 0.4789, 0.1794, 0.6882], ["O", 0.6987, 0.2836, 0.7063], ["O", 0.3678, 0.474, 0.686], ["O", 0.9967, 0.4278, 0.3429], ["O", 0.778, 0.0531, 0.6675], ["O", 0.4563, 0.7195, 0.4933], ["Dy", 0.2194, 0.8753, 0.6316], ["Dy", 0.8019, 0.2278, 0.3806], ["O", 0.5261, 0.4617, 0.2948], ["O", 0.2312, 0.4537, 0.5903], ["O", 0.958, 0.3121, 0.5135], ["Hf", 0.2662, 0.3092, 0.632], ["Dy", 0.0229, 0.289, 0.8154], ["O", 0.6321, 0.9981, 0.3596], ["Dy", 0.901, 0.9963, 0.6112], ["O", 0.2528, 0.2162, 0.5639], ["O", 0.5931, 0.2766, 0.5007], ["O", 0.8402, 0.6121, 0.2864], ["Dy", 0.2856, 0.7979, 0.5179], ["Dy", 0.2115, 0.9047, 0.3953], ["Hf", 0.3353, 0.5255, 0.5215], ["Dy", 0.09, 0.5869, 0.7517], ["O", 0.6137, 0.3723, 0.8133], ["O", 0.5378, 0.6547, 0.37], ["Dy", 0.9097, 0.7326, 0.7067], ["O", 0.2802, 0.162, 0.6747], ["O", 0.617, 0.9981, 0.7755], ["O", 0.2508, 0.5691, 0.3796], ["O", 0.8268, 0.4811, 0.5449], ["Dy", 0.7511, 0.2476, 0.54], ["Hf", 0.634, 0.714, 0.5173], ["O", 0.2056, 0.7775, 0.8138], ["Dy", 0.3727, 0.5006, 0.325], ["O", 0.8655, 0.4335, 0.422], ["O", 0.3927, 0.0828, 0.3603], ["O", 0.0724, 0.2096, 0.6531], ["O", 0.455, 0.1183, 0.7708], ["O", 0.7007, 0.1376, 0.4552], ["O", 0.2388, 0.3008, 0.7794], ["O", 0.1136, 0.8443, 0.4811], ["Dy", 0.722, 0.4787, 0.4629], ["O", 0.7481, 0.0442, 0.561], ["O", 0.9233, 0.9239, 0.6884], ["O", 0.6806, 0.548, 0.7145], ["O", 0.5852, 0.1742, 0.6061], ["O", 0.7459, 0.3357, 0.3175], ["Dy", 0.3624, 0.2093, 0.8179], ["O", 0.9788, 0.9973, 0.5012], ["O", 0.9389, 0.1283, 0.7588], ["Dy", 0.5261, 0.2844, 0.3236], ["O", 0.7538, 0.7866, 0.5811], ["O", 0.1187, 0.7792, 0.7058], ["O", 0.9271, 0.363, 0.7649], ["Dy", 0.0229, 0.8199, 0.8234], ["O", 0.8135, 0.7825, 0.7811], ["Dy", 0.6115, 0.6213, 0.644], ["Hf", 0.8871, 0.5422, 0.3475], ["Hf", 0.1578, 0.0183, 0.5208], ["O", 0.5125, 0.5636, 0.7996], ["O", 0.8035, 0.6315, 0.3892], ["Dy", 0.7342, 0.4124, 0.6375], ["Dy", 0.4491, 0.2205, 0.5602], ["O", 0.8655, 0.3319, 0.6164], ["O", 0.7879, 0.6848, 0.4914], ["Hf", 0.1693, 0.5984, 0.3162], ["O", 0.3202, 0.1352, 0.4705], ["O", 0.159, 0.0238, 0.795], ["Dy", 0.9107, 0.3245, 0.2636], ["O", 0.346, 0.1541, 0.8944], ["Hf", 0.3407, 0.5067, 0.765], ["O", 0.0939, 0.7041, 0.3521], ["Dy", 0.8801, 0.835, 0.4252], ["O", 0.4178, 0.9682, 0.6795], ["O", 0.83, 0.901, 0.3458], ["O", 0.5762, 0.782, 0.6745], ["O", 0.6348, 0.8002, 0.2666], ["O", 0.5162, 0.3727, 0.6257], ["O", 0.1013, 0.5061, 0.6723], ["O", 0.0764, 0.9816, 0.3917], ["O", 0.8264, 0.6306, 0.6335], ["O", 0.2771, 0.298, 0.3603], ["O", 0.8313, 0.2333, 0.8583], ["O", 0.1871, 0.577, 0.5052], ["Dy", 0.9198, 0.27, 0.6877], ["O", 0.7248, 0.1134, 0.2462], ["Dy", 0.375, 0.3311, 0.437], ["Dy", 0.5191, 0.8073, 0.4126], ["O", 0.9714, 0.2086, 0.4142], ["O", 0.4889, 0.6115, 0.5784], ["Dy", 0.4038, 0.8998, 0.7602], ["O", 0.5631, 0.3378, 0.403], ["O", 0.331, 0.6775, 0.7366], ["O", 0.1594, 0.4204, 0.2717], ["O", 0.1053, 0.6998, 0.5799], ["O", 0.952, 0.775, 0.8974], ["O", 0.1849, 0.4967, 0.8067], ["Hf", 0.6901, 0.5642, 0.789], ["O", 0.3755, 0.8031, 0.5971], ["Dy", 0.7002, 0.6749, 0.3118], ["Dy", 0.5843, 0.9698, 0.6246], ["Dy", 0.5016, 0.1205, 0.4372], ["O", 0.3788, 0.894, 0.4404], ["O", 0.2343, 0.3834, 0.4687], ["Dy", 0.8588, 0.0894, 0.4856], ["Dy", 0.3343, 0.6373, 0.6516], ["O", 0.3552, 0.6849, 0.283], ["O", 0.9088, 0.6181, 0.7804], ["Dy", 0.0791, 0.4326, 0.4401], ["Dy", 0.0609, 0.1421, 0.3561], ["Dy", 0.1023, 0.0993, 0.7287], ["O", 0.3153, 0.9967, 0.5574], ["Hf", 0.7303, 0.9732, 0.3023], ["O", 0.7109, 0.8635, 0.4588], ["O", 0.5121, 0.5087, 0.4902], ["Dy", 0.7462, 0.9273, 0.7385], ["O", 0.0233, 0.5542, 0.254], ["Dy", 0.0476, 0.4821, 0.5778], ["O", 0.0602, 0.9238, 0.5907], ["H", 0.4499, 0.74, 0.272], ["H", 0.6636, 0.0811, 0.2171], ["H", 0.9659, 0.5966, 0.2534], ["H", 0.1972, 0.4513, 0.2373], ["H", 0.7924, 0.1844, 0.8899], ["H", 0.9191, 0.775, 0.9316], ["H", 0.2188, 0.7324, 0.843], ["H", 0.386, 0.1458, 0.9258]]}, "structure_after_r2scan": {"lattice_angstrom": [[11.424, 0.0, 0.0], [-5.712, 9.894, 0.0], [0.0, 0.0, 25.694]], "sites_fractional": [["W", 0.1483, 0.6529, 0.0792], ["Se", 0.816, 0.3194, 0.0149], ["Se", 0.8167, 0.3206, 0.1443], ["W", 0.3156, 0.9855, 0.0794], ["Se", 0.9821, 0.6524, 0.0138], ["Se", 0.9829, 0.6546, 0.1442], ["W", 0.1498, 0.1529, 0.0795], ["Se", 0.8151, 0.8189, 0.0144], ["Se", 0.8162, 0.8191, 0.1445], ["W", 0.3166, 0.4854, 0.0793], ["Se", 0.9832, 0.1528, 0.0144], ["Se", 0.9823, 0.152, 0.1448], ["W", 0.4807, 0.8169, 0.0786], ["Se", 0.1493, 0.4857, 0.0144], ["Se", 0.1503, 0.487, 0.1438], ["W", 0.4831, 0.3198, 0.0799], ["Se", 0.1499, 0.9867, 0.0141], ["Se", 0.149, 0.9854, 0.1444], ["W", 0.6487, 0.6522, 0.0796], ["Se", 0.3165, 0.3188, 0.0143], ["Se", 0.3162, 0.3194, 0.1449], ["W", 0.8161, 0.9857, 0.0793], ["Se", 0.4824, 0.651, 0.0139], ["Se", 0.4822, 0.6521, 0.1446], ["W", 0.6494, 0.1516, 0.0797], ["Se", 0.3146, 0.8191, 0.0139], ["Se", 0.3155, 0.8184, 0.1443], ["W", 0.8165, 0.4876, 0.0796], ["Se", 0.4833, 0.1529, 0.0151], ["Se", 0.4825, 0.152, 0.1447], ["W", 0.9828, 0.8194, 0.0789], ["Se", 0.6492, 0.4859, 0.0145], ["Se", 0.6497, 0.4869, 0.145], ["W", 0.9831, 0.319, 0.0795], ["Se", 0.649, 0.9855, 0.0141], ["Se", 0.6466, 0.981, 0.143], ["Dy", 0.6978, 0.2332, 0.7867], ["O", 0.9102, 0.1652, 0.3096], ["Dy", 0.9268, 0.714, 0.5564], ["Dy", 0.4855, 0.1815, 0.686], ["O", 0.7065, 0.2838, 0.704], ["O", 0.3744, 0.4765, 0.6829], ["O", 0.0047, 0.4334, 0.3436], ["O", 0.784, 0.0533, 0.6651], ["O", 0.4595, 0.7231, 0.4919], ["Dy", 0.2249, 0.878, 0.6293], ["Dy", 0.8079, 0.2331, 0.3806], ["O", 0.5333, 0.4667, 0.2939], ["O", 0.2356, 0.4561, 0.5886], ["O", 0.9628, 0.3156, 0.5115], ["Hf", 0.2693, 0.3106, 0.6299], ["Dy", 0.0279, 0.2894, 0.8129], ["O", 0.6352, 0.0011, 0.36], ["Dy", 0.9067, 0.9984, 0.6091], ["O", 0.2576, 0.2195, 0.5613], ["O", 0.5954, 0.2798, 0.4986], ["O", 0.8458, 0.6161, 0.286], ["Dy", 0.2906, 0.8002, 0.5162], ["Dy", 0.2162, 0.9109, 0.3944], ["Hf", 0.3394, 0.5278, 0.5197], ["Dy", 0.0961, 0.5879, 0.7494], ["O", 0.6184, 0.3714, 0.8099], ["O", 0.5421, 0.6546, 0.3698], ["Dy", 0.9163, 0.7344, 0.7046], ["O", 0.2866, 0.1646, 0.6721], ["O", 0.6207, 0.9997, 0.7719], ["O", 0.2618, 0.581, 0.3795], ["O", 0.8304, 0.4842, 0.5433], ["Dy", 0.7558, 0.2524, 0.5379], ["Hf", 0.6381, 0.7177, 0.5159], ["O", 0.2102, 0.7782, 0.8119], ["Dy", 0.3787, 0.5038, 0.3235], ["O", 0.8692, 0.4368, 0.4213], ["O", 0.3971, 0.0874, 0.3582], ["O", 0.0766, 0.2108, 0.6511], ["O", 0.4598, 0.12, 0.7686], ["O", 0.7054, 0.1423, 0.4544], ["O", 0.2435, 0.3012, 0.7748], ["O", 0.1163, 0.847, 0.4794], ["Dy", 0.7255, 0.4822, 0.4617], ["O", 0.7524, 0.0478, 0.5592], ["O", 0.9277, 0.9246, 0.6864], ["O", 0.6876, 0.5459, 0.7114], ["O", 0.5899, 0.1764, 0.6044], ["O", 0.7544, 0.3415, 0.3165], ["Dy", 0.3671, 0.2147, 0.814], ["O", 0.9812, 0.9983, 0.5016], ["O", 0.9431, 0.1296, 0.7559], ["Dy", 0.5345, 0.2889, 0.3215], ["O", 0.7583, 0.7894, 0.5797], ["O", 0.1257, 0.7826, 0.7044], ["O", 0.9334, 0.3649, 0.7629], ["Dy", 0.028, 0.8209, 0.8211], ["O", 0.8204, 0.7827, 0.7787], ["Dy", 0.6175, 0.6239, 0.642], ["Hf", 0.8944, 0.5497, 0.3475], ["Hf", 0.1629, 0.0213, 0.5194], ["O", 0.5174, 0.5615, 0.7954], ["O", 0.8086, 0.637, 0.3884], ["Dy", 0.7394, 0.4165, 0.6359], ["Dy", 0.454, 0.2233, 0.5589], ["O", 0.8689, 0.333, 0.6141], ["O", 0.791, 0.6883, 0.4902], ["Hf", 0.176, 0.6025, 0.3161], ["O", 0.3227, 0.1349, 0.4674], ["O", 0.1641, 0.025, 0.793], ["Dy", 0.9136, 0.3286, 0.265], ["O", 0.3471, 0.1822, 0.8936], ["Hf", 0.3456, 0.5082, 0.7616], ["O", 0.1, 0.7099, 0.3505], ["Dy", 0.8849, 0.8404, 0.4249], ["O", 0.4235, 0.9708, 0.6772], ["O", 0.8331, 0.9047, 0.3459], ["O", 0.5814, 0.7839, 0.6729], ["O", 0.639, 0.8043, 0.2665], ["O", 0.5241, 0.3765, 0.6236], ["O", 0.1058, 0.5076, 0.67], ["O", 0.081, 0.9885, 0.3912], ["O", 0.8331, 0.6353, 0.6313], ["O", 0.2818, 0.3039, 0.3594], ["O", 0.835, 0.2304, 0.8551], ["O", 0.1914, 0.5791, 0.5038], ["Dy", 0.9225, 0.2706, 0.6857], ["O", 0.7252, 0.1194, 0.2476], ["Dy", 0.3799, 0.3329, 0.4354], ["Dy", 0.5195, 0.8078, 0.4114], ["O", 0.9759, 0.212, 0.4129], ["O", 0.4928, 0.6139, 0.5769], ["Dy", 0.4062, 0.9013, 0.7573], ["O", 0.5695, 0.3409, 0.4008], ["O", 0.3358, 0.6792, 0.7337], ["O", 0.1612, 0.4186, 0.2735], ["O", 0.1111, 0.7028, 0.5779], ["O", 0.9603, 0.7827, 0.8969], ["O", 0.1905, 0.497, 0.8041], ["Hf", 0.6962, 0.5629, 0.7857], ["O", 0.3815, 0.8071, 0.5947], ["Dy", 0.7054, 0.6796, 0.3124], ["Dy", 0.5906, 0.9735, 0.6229], ["Dy", 0.5059, 0.1227, 0.435], ["O", 0.3825, 0.8978, 0.4388], ["O", 0.2386, 0.3857, 0.4669], ["Dy", 0.8622, 0.0921, 0.4844], ["Dy", 0.3409, 0.6401, 0.6488], ["O", 0.3583, 0.6817, 0.2793], ["O", 0.9145, 0.6185, 0.7783], ["Dy", 0.0849, 0.4362, 0.4389], ["Dy", 0.0666, 0.1478, 0.3546], ["Dy", 0.1069, 0.1, 0.726], ["O", 0.3202, 0.9999, 0.5553], ["Hf", 0.7335, 0.9771, 0.3027], ["O", 0.7141, 0.8668, 0.4571], ["O", 0.5153, 0.5117, 0.4885], ["Dy", 0.7508, 0.9277, 0.7358], ["O", 0.0298, 0.5578, 0.253], ["Dy", 0.0524, 0.4845, 0.5765], ["O", 0.0676, 0.9269, 0.5896], ["H", 0.4544, 0.7393, 0.27], ["H", 0.6485, 0.091, 0.2251], ["H", 0.9718, 0.5994, 0.2529], ["H", 0.2016, 0.4506, 0.2396], ["H", 0.7951, 0.1758, 0.8855], ["H", 0.9268, 0.8032, 0.9276], ["H", 0.2245, 0.7315, 0.8404], ["H", 0.3939, 0.1717, 0.9226]]}, "definitions": "The barrier for holes is the channel's valence edge less the insulator's, and that for electrons is the insulator's conduction edge less the channel's. By our own rule, the glass's valence edge passes over one filled level for every 20 anions, which in oxides usually puts it 0.2 to 0.7 eV under the highest, and with nitrogen can put it further. Its conduction edge passes over up to as many empty levels that are spread over fewer than ten atoms.", "notes_on_the_results": {"caveats": ["The barriers rest on the dipoles of the film's faces, which the potential and the assumed amount of hydrogen set, and the standard errors leave that out. The potential feels no long-range field, and nothing keeps a film unpolarised. So a stack's barriers are for the film's middle, between faces whose own can differ by up to 1 eV in the stacks that count. An insulator that is grown on a sheet may meet it quite differently, and its screening of the sheet's gap isn't included."]}, "run_times": ["r²SCAN and HSE06 on the channel in our DFT code, 2 runs (3 to 12 atoms): 24 to 45 s each on 16 vCPUs (AMD EPYC, Intel Xeon).", "melt, quench and vibrations of the glass with PET-MAD, 6 runs (104 atoms): 1,430 to 1,929 s each on 4 vCPUs (AMD EPYC).", "r²SCAN relaxation of the glass in our DFT code, 6 runs (104 atoms): 166 to 786 s each on 16 vCPUs (AMD EPYC, Intel Xeon).", "levels of the glass in our DFT code, once with HSE06 and twice with dielectric-dependent PBE0, 6 runs (104 atoms): 301 to 602 s each on 16 vCPUs (AMD EPYC, Intel Xeon).", "melt and quench of the film with PET-MAD, 16 runs (129 atoms): 1,291 to 2,322 s each on 4 vCPUs (AMD EPYC, Intel Xeon).", "relaxation of the sheet on the film with PET-MAD and D3, 16 runs (165 atoms): 507 to 794 s each on 4 vCPUs (AMD EPYC).", "r²SCAN+rVV10 relaxation of the stack in our DFT code, 16 runs (165 atoms): 110 to 261 s each on 16 vCPUs (AMD EPYC, Intel Xeon)."]}